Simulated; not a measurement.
{"formula": "SnTe", "space_group": "Pnma", "property": "point defect", "of": {"defect": "Li on Sn's site"}, "method": {"name": "r²SCAN+rVV10 supercell at one k-point, searched from several starting structures in PBEsol, corrected for its size, and set against HSE06's band edges", "program": "VASP 6.6.1, with our DFT code for the band edges and the permittivity, and pydefect 0.10.1 for the correction", "known_error": "Twenty-four acceptors' levels were 0.26 eV from measured ones on average, and mostly too deep; formation energies were 0.5 eV off for Schottky and Frenkel pairs, nearly all in halides, and a like calculation of neutral oxygen vacancies was 0.8 eV off."}, "notes": ["Charges from +1 to −1 were calculated, in a supercell of 48 atoms whose images lie 9.5 Å apart. There, at one mean-value k-point, away from Γ, VASP relaxed ten defect structures with PBEsol, and then, with r²SCAN+rVV10, the best at each charge that the defect held. A relaxation stops, often at its first step in the second functional, once it is predicted to gain under 4 meV more in the first or 8 meV in the second, and that gain is counted. One that runs out of steps may have up to 50 meV left. The size correction (after Kumagai and Oba) uses a static permittivity of 26 to 54 by axis.", "Only the nearest neighbours are listed, so longer bonds may be left out."], "caution": "Some of these results are doubtful; see the notes after them.", "structure": {"cell": {"a": 12.256, "b": 4.429, "c": 4.748}, "sites": [["Sn", "4c", 0.12, 0.25, 0.0922], ["Te", "4c", 0.358, 0.25, 0.0112]], "relaxed_in": "r²SCAN+rVV10", "starting_structure": "a calculated one from the Open Quantum Materials Database"}, "values": {"host_band_gap_eV": 0.47, "stable_charges": [0, -1], "transition_levels": [{"charges": "0/-1", "above_valence_band_eV": 0.0, "below_conduction_band_eV": 0.46, "kind": "shallow acceptor"}], "formation_energy_with_fermi_level_at_valence_band_top_eV": {"0": 0.6, "-1": 0.6}, "formation_energy_with_fermi_level_in_mid_gap_eV": 0.37, "growth_for_these_energies": {"favours_the_defect": "most", "chemical_potentials_from_elements_at_0_K_eV": {"Li": -1.64, "Sn": -0.28}, "in_equilibrium_with": ["solid LiSn₅Te₆ from Alexandria"]}}, "ground_state": {"method": "r²SCAN+rVV10", "program": "our DFT code", "energy_above_hull_meV_per_atom": 13, "magnetic_order": "none"}, "notes_on_the_results": {"notes": ["Aligned by the mean electrostatic potential, HSE06's valence-band top lies 0.11 eV below r²SCAN+rVV10's, and its conduction-band bottom 0.08 eV above r²SCAN+rVV10's, whose gap is 0.27 eV with the supercell's settings. These values leave out spin–orbit coupling, which narrows the ground state's gap by 0.08 eV. Unless it is said below, a deep level stays put while those edges move, so its depth changes by that edge's shift.", "The level (0/−1) is shallow: no deeper state of its hole was found by a search that began in PBEsol, and a hydrogen-like model with a calculated band mass of 0.25 free-electron masses binds it by under 0.01 eV.", "At a charge of −1, it has 4 Te at 2.73 to 3.66 Å, where Sn had 5 Te at 2.94 to 3.55 Å (of which 1 Te is now 3.79 Å away), and lies 0.4 Å off the site.", "With the Fermi level at the valence-band top, the formation energy is 1.46 eV at a charge of +1. By these runs that charge is never stable, and in a larger cell the defect may not keep it.", "The remaining notes are on the crystal's structure and ground state.", "The crystal lies 13 meV per atom above another structure of this formula, a measured one (COD 4031692) in space group Fm-3m.", "In r²SCAN+rVV10, a gap as narrow as this crystal's is often half the real one, or less."]}, "run_times": {"this_property": ["Our DFT code, r²SCAN single point, 2 runs (8 atoms): 8 s (40 k-points) and 15 s (168 k-points) on 4 vCPUs (AMD EPYC).", "Our DFT code, r²SCAN single point with band energies (8 atoms, 100 k-points, bands at 121 k-points): 8 s on 16 vCPUs (AMD EPYC).", "Our DFT code, r²SCAN single point with band energies, 4 runs (8 atoms): from 10 s (72 k-points, bands at 4 k-points) to 14 s (100 k-points, bands at 10 k-points) on 4 vCPUs, summing to 48 s.", "Our DFT code, HSE06 single point with band energies (8 atoms, 72 k-points, bands at 8 k-points): 3.0 min on 16 vCPUs (AMD EPYC).", "Our DFT code, r²SCAN DFPT Γ-point phonons, permittivity and Born charges with their ground state (8 atoms, 168 k-points, further k-points of its own for the field's response): 1.7 min on 16 vCPUs (AMD EPYC).", "pydefect, finite-size charge corrections, 9 runs: 2 to 4 s each on 4 vCPUs (Intel Xeon), summing to 24 s.", "Its runs, timed or not, include those on the perfect crystal, and any on an element, but not those behind its hull of competing phases."]}}